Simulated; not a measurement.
{"formula": "WSe2", "space_group": "P-6m2", "property": "piezoelectric response", "method": {"name": "r²SCAN+rVV10, from the Berry phases and stresses of strained cells, the Born charges and the vibrations at Γ, at 0 K, with the response to a field in r²SCAN", "program": "dft", "known_error": "In our tests of r²SCAN on three crystals like wurtzite, d₃₃ was 2 to 20% from the measured one, and a soft crystal's coefficients, or those whose electrons' and atoms' parts largely cancel, can be much further off."}, "notes": ["The coefficients are the independent ones of one domain, in Voigt's notation, with x along a and y in the plane of a and b. e is for a held strain, and d for a free crystal. Both change sign in the inverted crystal.", "The values leave out spin–orbit coupling.", "The remaining notes are on the crystal's structure and ground state.", "The gap in r²SCAN+rVV10 is typically 20 to 30% too narrow, by our tests.", "With spin–orbit coupling a gap in r²SCAN+rVV10 is usually too narrow, so it needn't be nearer the real one than the gap without."], "values": {"largest_longitudinal_e_C_per_m2": null, "largest_longitudinal_d_pC_per_N": null, "largest_shear_d_pC_per_N": null, "size_of_hydrostatic_d_pC_per_N": null, "largest_longitudinal_g_mV_m_per_N": null, "largest_thickness_coupling_k2_percent": null, "largest_shear_thickness_coupling_k2_percent": null, "largest_clamped_film_e31f_C_per_m2": null, "largest_harvesting_figure_GPa": null, "e_C_per_m2": null, "d_pC_per_N": null}, "structure": {"cell": {"a": 3.297, "c": 7.185}, "sites": [["W", "1a", 0, 0, 0], ["Se", "2h", "1/3", "2/3", 0.2319]], "relaxed_in": "r²SCAN+rVV10", "starting_structure": "a calculated one from the Alexandria database"}, "ground_state": {"method": "r²SCAN+rVV10", "program": "dft", "energy_above_hull_meV_per_atom": 27, "magnetic_order": "none"}, "notes_on_the_results": {"notes": ["No reliable coefficients were found. With the atoms free, the lowest eigenvalue of the elastic constants, which counts a shear's constant twice, is −15.0 GPa, and still −11.3 GPa with the vibrations and strains stiffened by their likely error, so in this method the structure is mechanically unstable. The lowest eigenvalue belongs to the strain ε₄, with x along a and y in the plane of a and b. What the strained cells gave in r²SCAN+rVV10 follows. Those numbers are for a cell that is held in this shape, and don't count as results. Elastic constants, with the atoms free and no field: C₁₁ = 186, C₁₂ = 36.9, C₁₃ = 5.2, C₃₃ = 35.3 and C₄₄ = −7.5 GPa. Piezoelectric stress coefficient, with x along a and y in the plane of a and b: e₂₂ = −0.31 C/m².", "The remaining notes are on the crystal's structure and ground state.", "The crystal lies 27 meV per atom above another structure of this formula, a measured one (COD 9012193) in space group P6_3/mmc."]}, "run_times": {"this_property": ["r²SCAN+rVV10 finite-difference Γ-point phonons with their ground state (3 atoms, 256 k-points): 43 s on 4 vCPUs (Intel Xeon).", "r²SCAN DFPT permittivity and Born charges with their ground state (3 atoms, 256 k-points, 605-point k-mesh for the density and further k-points of its own for the field's response): 34 s on 4 vCPUs (AMD EPYC).", "r²SCAN+rVV10 single point with Berry-phase polarisation, 5 runs (3 atoms, 500 k-points): 6 to 17 s each on 4 vCPUs, summing to 51 s.", "Together these used 8.5 vCPU-minutes."]}}